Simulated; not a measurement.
{"material": "amorphous Ta₄₄Ti₃₀Si₂₁La₅ oxide", "nominal_atomic_percent": {"La": 1.56, "O": 68.7, "Si": 6.57, "Ta": 13.77, "Ti": 9.39}, "how_its_cells_were_made": "The learned potential PET-MAD-S 1.6 cooled 6 melts of about 100 atoms (starting temperature 4100 to 4400 K) at 91 to 97 K/ps, with its pressure corrected to DFT's, to 45% of their starting temperature, and then to 300 K in a few ps. VASP, in r²SCAN+rVV10 without spin, then relaxed each glass's atoms and volume at 0 K. Springs kept the hot anions from pairing. So fast a quench leaves more disorder than a real glass has, and the composition may really crystallise or unmix.", "cell": "Number 2 of 6. One cell's values scatter about the glass's.", "atoms_in_the_cell": {"La": 2, "O": 70, "Si": 6, "Ta": 14, "Ti": 10}, "structure": {"method": "A learned potential's quench, last relaxed in r²SCAN+rVV10 by our DFT code.", "cubic_cell_side_angstrom": 11.134, "positions_angstrom": {"La": [[1.16, 0.91, 4.99], [8.77, 1.39, 8.31]], "O": [[7.78, 6.89, 2.56], [1.18, 1.65, 2.55], [10.13, 4.95, 5.24], [10.47, 2.48, 4.1], [0.97, 4.3, 3.24], [9.98, 2.73, 6.82], [9.1, 0.84, 2.22], [0.83, 5.64, 7.04], [5.26, 0.59, 5.25], [3.93, 1.33, 9.04], [2.39, 0.34, 6.97], [2.74, 7.72, 3.8], [4.38, 7.51, 0.74], [9.25, 10.72, 6.81], [8.83, 7.01, 9.56], [1.47, 9.54, 5.77], [9.48, 8.19, 4.99], [2.57, 7.71, 7.34], [6.89, 9.61, 5.64], [0.04, 0.45, 8.72], [3.02, 2.42, 4.42], [5.02, 10.28, 10.29], [3.43, 3.72, 2.0], [5.43, 2.64, 0.77], [5.41, 6.51, 5.8], [1.83, 2.64, 8.28], [4.26, 9.17, 5.46], [10.36, 9.25, 9.97], [0.15, 8.24, 2.74], [0.54, 6.95, 5.06], [3.13, 3.17, 10.61], [1.16, 3.48, 5.92], [4.88, 5.81, 3.04], [5.61, 3.22, 4.31], [11.13, 10.65, 1.3], [3.03, 5.14, 8.56], [8.98, 9.34, 2.32], [6.66, 6.01, 8.47], [7.58, 8.97, 8.24], [6.86, 7.77, 0.08], [3.46, 1.17, 1.29], [9.94, 5.99, 2.76], [4.89, 10.3, 7.46], [9.41, 5.26, 0.31], [9.6, 1.14, 10.81], [10.71, 10.64, 3.94], [9.68, 5.25, 7.65], [10.95, 3.86, 9.36], [2.42, 7.53, 9.98], [8.27, 3.96, 3.48], [0.12, 6.67, 9.41], [2.14, 10.37, 3.3], [8.19, 3.65, 9.47], [6.54, 1.17, 7.52], [2.76, 9.67, 0.71], [2.65, 9.96, 8.9], [5.04, 7.99, 9.2], [8.04, 2.99, 0.94], [4.66, 3.1, 7.01], [8.15, 6.83, 6.34], [6.83, 1.27, 9.99], [3.08, 5.28, 4.84], [5.6, 8.2, 3.15], [10.14, 8.11, 7.54], [6.67, 5.23, 1.09], [5.47, 3.79, 9.51], [1.47, 0.53, 10.72], [7.35, 3.98, 6.25], [10.42, 3.05, 1.5], [7.87, 1.75, 5.31]], "Si": [[5.45, 10.25, 5.9], [10.17, 7.85, 9.17], [9.26, 1.96, 1.08], [0.24, 2.92, 2.79], [3.83, 2.68, 0.83], [9.95, 10.61, 2.54]], "Ta": [[8.95, 3.25, 5.08], [3.93, 3.83, 3.8], [6.03, 2.21, 5.96], [2.03, 0.01, 1.58], [8.51, 9.11, 6.56], [9.45, 5.01, 9.57], [1.96, 0.81, 8.77], [2.93, 9.5, 6.99], [3.8, 3.46, 8.77], [3.79, 8.68, 10.53], [8.47, 5.1, 1.94], [6.03, 6.97, 1.58], [1.17, 5.12, 4.97], [4.5, 7.21, 4.26]], "Ti": [[9.53, 7.76, 3.16], [6.69, 2.96, 10.67], [10.88, 10.94, 10.51], [6.8, 5.73, 6.72], [6.81, 7.64, 9.35], [5.45, 0.31, 9.05], [1.27, 8.75, 4.02], [10.12, 6.56, 6.22], [1.87, 6.55, 8.58], [0.15, 3.88, 7.52]]}}, "density": {"method": "The volume that VASP's r²SCAN+rVV10 gave after the learned potential's quench.", "known_error": "It was 4% from the measured density (root mean square) in 45 oxide glasses and dense films.", "g_per_cm3": 5.51}, "thermal_conductivity": {"method": "Calculated by the harmonic theory of Allen and Feldman, in r²SCAN+rVV10 without spin, by our plane-wave PAW DFT code. That relaxed the cell's atoms again at its volume, to 0.003 eV/Å, and found its force constants by perturbation theory, at 500 eV and Γ. They were interpolated to 4×4×4 wavevectors, with the long-ranged forces of the Born charges. A mode's diffusivity sums its couplings to the others by the heat flux, and we gave that sum's delta function a Gaussian's standard deviation of 1.2 meV, which is four spacings of the lower half of the modes. The modes have Bose–Einstein statistics, and the structure is frozen at every temperature. Anharmonicity, the long free paths of sound waves, any electrons' heat and a film's interfaces are left out.", "known_error": "It usually reads low, and it failed its check on films. For about 55 bulk oxide glasses at room temperature, it gave a median 0.8 of the measured value, and 0.65 to 1.1 for eight in ten. About a quarter of those were measured as diffusivities, which we multiplied by our own heat capacities. For 19 oxide and nitride films the median was 0.8 too, but that range was 0.5 to 1.6, and it predicted the changes between one laboratory's films no better than assuming none. In–Zn and In–Ga–Zn oxides read 0.45 to 0.75, and no oxide of Hf or Zr could be checked. Other temperatures are nearly unchecked, and the cold values can be much lower still, as Si₃N₄'s was at 100 K.", "at_300_k_w_per_m_k": 0.655, "along_x_y_and_z_at_300_k_w_per_m_k": [0.664, 0.626, 0.676], "by_temperature_w_per_m_k": {"100 K": 0.321, "150 K": 0.443, "200 K": 0.535, "250 K": 0.603, "300 K": 0.655, "400 K": 0.724, "500 K": 0.765, "600 K": 0.791}}, "dielectric_response": {"method": "Perturbation theory in r²SCAN+rVV10 by our DFT code, on a shifted 2×2×2 mesh, with the ions' part from the harmonic modes at Γ. One soft mode can dominate that part in a cell.", "known_error": "These weren't themselves checked against measurements. In 356 oxide cells both constants were a median 2% above those of a method in VASP, whose static constant erred by about 25% against measured oxides. That one was 1.6 to 1.8 times too high for five of nine films with much La or Zr, and only 0.4 to 0.6 of the four highest measured constants, those of Nb₂O₅, SrTa₂O₆, LaLuO₃ and a bismuth borate.", "electronic_dielectric_constant": 4.07, "static_dielectric_constant": 17.6, "mean_born_charges_e": {"La": 4.46, "O": -2.36, "Si": 3.75, "Ta": 6.09, "Ti": 4.84}}, "run_times": ["r²SCAN+rVV10 relaxation, perturbation theory with a field and Allen–Feldman sums in our DFT code (102 atoms): 680 s on 16 vCPUs (AMD EPYC)."]}